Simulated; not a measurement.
{"series": "Core levels after adsorption of CoCp(CO)2 on monoclinic ZrO₂(-111)", "what_changes": "how the surface is ended", "about": "These values are gathered from the members' own records, and the series may have further members that aren't given here. A pair of members is compared in the methods that have both. The methods disagree on it if two put it in opposite orders, each by more than any stated margin, and it's otherwise too close to tell if one is within that margin. Signs are counted likewise. A percentage is null where the mean size is within the margin. Agreement between methods doesn't show that they're right.", "quantities": [{"quantity": "Co 2p3/2 binding energy from the clean face's vacuum level, in eV", "methods_and_checks": ["Plane-wave PAW DFT in VASP 6.6.1, as the difference of total energies with and without a core hole, corrected on a surface for the hole's periodic images. Each functional takes the same structure, which r²SCAN+rVV10 in our DFT code relaxed, mostly from a learned potential's proposal. Each element's binding energies are tied to one measured line, so the functionals' agreement on their size shows little, and it's their changes between members that test them. The runs have a frozen core, and on our test molecules r²SCAN's 2p shifts of Al, Si, P and S were on average 6 to 7% larger than all-electron PySCF's, by up to 0.6 eV, and some metals' were off by as large a share or more. A small shift whose initial- and final-state parts nearly cancel can be off by a larger one. A member with unlike atoms of an element gives the sort that its note names. Unless the quantity names an element, that atom can be of another element from one member to the next, as the one that binds comes first. Outside metals each face has its own zero, its vacuum level, so a change of binding energy between faces includes that of their potentials, and spectra wouldn't show it as it stands. Members can differ in their site and coverage, and their own records have the known errors."], "members": [{"member": "bare monoclinic ZrO₂(-111)", "note": "2p3/2 of Co in CoCp(CO)2, bonded to 7 C, and to Zr of the surface; its sort is unchecked against measurements", "r²SCAN": 785.13, "HSE06": 785.17, "PBEsol": 785.05}, {"member": "hydroxylated monoclinic ZrO₂(-111), with 4.5 bridging OH per nm²", "note": "2p3/2 of Co in CoCp(CO)2, bonded to 7 C; its sort is unchecked against measurements", "r²SCAN": 786.16, "HSE06": 786.15, "PBEsol": 786.04}], "agreement": {"margin": 0.1, "all methods": {"on_each_member's_sign": {"agree": 2, "disagree": 0}, "on_each_pair's_order": {"agree": 1, "disagree": 0}}, "HSE06 against r²SCAN": {"on_each_member's_sign": {"agree": 2, "disagree": 0}, "on_each_pair's_order": {"agree": 1, "disagree": 0}, "mean_difference": 0.015, "mean_absolute_difference_as_percent_of_the_mean_size": 0.0, "mean_absolute_difference_in_changes_between_members_as_percent_of_their_mean_size": 4.9}, "PBEsol against r²SCAN": {"on_each_member's_sign": {"agree": 2, "disagree": 0}, "on_each_pair's_order": {"agree": 1, "disagree": 0}, "mean_difference": -0.1, "mean_absolute_difference_as_percent_of_the_mean_size": 0.0, "mean_absolute_difference_in_changes_between_members_as_percent_of_their_mean_size": 3.9}}}, {"quantity": "shift from free CoCp(CO)2's Co bonded to 7 C, in eV", "methods_and_checks": ["Plane-wave PAW DFT in VASP 6.6.1, as the difference of total energies with and without a core hole, corrected on a surface for the hole's periodic images. Each functional takes the same structure, which r²SCAN+rVV10 in our DFT code relaxed, mostly from a learned potential's proposal. Each element's binding energies are tied to one measured line, so the functionals' agreement on their size shows little, and it's their changes between members that test them. The runs have a frozen core, and on our test molecules r²SCAN's 2p shifts of Al, Si, P and S were on average 6 to 7% larger than all-electron PySCF's, by up to 0.6 eV, and some metals' were off by as large a share or more. A small shift whose initial- and final-state parts nearly cancel can be off by a larger one. A member with unlike atoms of an element gives the sort that its note names. Unless the quantity names an element, that atom can be of another element from one member to the next, as the one that binds comes first. Outside metals each face has its own zero, its vacuum level, so a change of binding energy between faces includes that of their potentials, and spectra wouldn't show it as it stands. Members can differ in their site and coverage, and their own records have the known errors."], "members": [{"member": "bare monoclinic ZrO₂(-111)", "note": "2p3/2 of Co in CoCp(CO)2, bonded to 7 C, and to Zr of the surface; counted from free CoCp(CO)2's Co bonded to 7 C; its sort is unchecked against measurements", "r²SCAN": -1.34, "HSE06": -1.3, "PBEsol": -1.38}, {"member": "hydroxylated monoclinic ZrO₂(-111), with 4.5 bridging OH per nm²", "note": "2p3/2 of Co in CoCp(CO)2, bonded to 7 C; counted from free CoCp(CO)2's Co bonded to 7 C; its sort is unchecked against measurements", "r²SCAN": -0.31, "HSE06": -0.32}]}, {"quantity": "O 1s binding energy from the clean face's vacuum level, in eV", "methods_and_checks": ["Plane-wave PAW DFT in VASP 6.6.1, as the difference of total energies with and without a core hole, corrected on a surface for the hole's periodic images. Each functional takes the same structure, which r²SCAN+rVV10 in our DFT code relaxed, mostly from a learned potential's proposal. Each element's binding energies are tied to one measured line, so the functionals' agreement on their size shows little, and it's their changes between members that test them. The runs have a frozen core, and on our test molecules r²SCAN's 2p shifts of Al, Si, P and S were on average 6 to 7% larger than all-electron PySCF's, by up to 0.6 eV, and some metals' were off by as large a share or more. A small shift whose initial- and final-state parts nearly cancel can be off by a larger one. A member with unlike atoms of an element gives the sort that its note names. Unless the quantity names an element, that atom can be of another element from one member to the next, as the one that binds comes first. Outside metals each face has its own zero, its vacuum level, so a change of binding energy between faces includes that of their potentials, and spectra wouldn't show it as it stands. Members can differ in their site and coverage, and their own records have the known errors."], "members": [{"member": "bare monoclinic ZrO₂(-111)", "note": "1s of O in CoCp(CO)2, bonded to C, and to Zr of the surface; the mean of 1 at 536.02 and 1 at 538.02 in r²SCAN; its sort is unchecked against measurements", "r²SCAN": 537.02, "HSE06": 537.02, "PBEsol": 537.1}, {"member": "hydroxylated monoclinic ZrO₂(-111), with 4.5 bridging OH per nm²", "note": "1s of O in CoCp(CO)2, bonded to C, and to Zr of the surface; its sort is unchecked against measurements", "r²SCAN": 538.67, "HSE06": 538.71, "PBEsol": 538.65}], "agreement": {"margin": 0.1, "all methods": {"on_each_member's_sign": {"agree": 2, "disagree": 0}, "on_each_pair's_order": {"agree": 1, "disagree": 0}}, "HSE06 against r²SCAN": {"on_each_member's_sign": {"agree": 2, "disagree": 0}, "on_each_pair's_order": {"agree": 1, "disagree": 0}, "mean_difference": 0.02, "mean_absolute_difference_as_percent_of_the_mean_size": 0.0, "mean_absolute_difference_in_changes_between_members_as_percent_of_their_mean_size": 2.4}, "PBEsol against r²SCAN": {"on_each_member's_sign": {"agree": 2, "disagree": 0}, "on_each_pair's_order": {"agree": 1, "disagree": 0}, "mean_difference": 0.03, "mean_absolute_difference_as_percent_of_the_mean_size": 0.0, "mean_absolute_difference_in_changes_between_members_as_percent_of_their_mean_size": 6.1}}}, {"quantity": "shift from free CoCp(CO)2's O bonded to C, in eV", "methods_and_checks": ["Plane-wave PAW DFT in VASP 6.6.1, as the difference of total energies with and without a core hole, corrected on a surface for the hole's periodic images. Each functional takes the same structure, which r²SCAN+rVV10 in our DFT code relaxed, mostly from a learned potential's proposal. Each element's binding energies are tied to one measured line, so the functionals' agreement on their size shows little, and it's their changes between members that test them. The runs have a frozen core, and on our test molecules r²SCAN's 2p shifts of Al, Si, P and S were on average 6 to 7% larger than all-electron PySCF's, by up to 0.6 eV, and some metals' were off by as large a share or more. A small shift whose initial- and final-state parts nearly cancel can be off by a larger one. A member with unlike atoms of an element gives the sort that its note names. Unless the quantity names an element, that atom can be of another element from one member to the next, as the one that binds comes first. Outside metals each face has its own zero, its vacuum level, so a change of binding energy between faces includes that of their potentials, and spectra wouldn't show it as it stands. Members can differ in their site and coverage, and their own records have the known errors."], "members": [{"member": "bare monoclinic ZrO₂(-111)", "note": "1s of O in CoCp(CO)2, bonded to C, and to Zr of the surface; the mean of 1 at -3.01 and 1 at -1.00 in r²SCAN; counted from free CoCp(CO)2's O bonded to C; its sort is unchecked against measurements", "r²SCAN": -2.0, "HSE06": -2.08, "PBEsol": -1.99}, {"member": "hydroxylated monoclinic ZrO₂(-111), with 4.5 bridging OH per nm²", "note": "1s of O in CoCp(CO)2, bonded to C, and to Zr of the surface; counted from free CoCp(CO)2's O bonded to C; its sort is unchecked against measurements", "r²SCAN": -0.35, "PBEsol": -0.43}]}, {"quantity": "C 1s binding energy from the clean face's vacuum level, in eV", "methods_and_checks": ["Plane-wave PAW DFT in VASP 6.6.1, as the difference of total energies with and without a core hole, corrected on a surface for the hole's periodic images. Each functional takes the same structure, which r²SCAN+rVV10 in our DFT code relaxed, mostly from a learned potential's proposal. Each element's binding energies are tied to one measured line, so the functionals' agreement on their size shows little, and it's their changes between members that test them. The runs have a frozen core, and on our test molecules r²SCAN's 2p shifts of Al, Si, P and S were on average 6 to 7% larger than all-electron PySCF's, by up to 0.6 eV, and some metals' were off by as large a share or more. A small shift whose initial- and final-state parts nearly cancel can be off by a larger one. A member with unlike atoms of an element gives the sort that its note names. Unless the quantity names an element, that atom can be of another element from one member to the next, as the one that binds comes first. Outside metals each face has its own zero, its vacuum level, so a change of binding energy between faces includes that of their potentials, and spectra wouldn't show it as it stands. Members can differ in their site and coverage, and their own records have the known errors."], "members": [{"member": "bare monoclinic ZrO₂(-111)", "note": "1s of C in CoCp(CO)2, bonded to O and Co, and to O of the surface; its sort is unchecked against measurements", "r²SCAN": 291.92, "HSE06": 292.23, "PBEsol": 291.98}, {"member": "hydroxylated monoclinic ZrO₂(-111), with 4.5 bridging OH per nm²", "note": "1s of C in CoCp(CO)2, bonded to O and Co; its own record has a doubt; its sort is unchecked against measurements. Its energy was slow to settle, probably as electrons drifted into a level that the hole pulls down, so every functional's value may include some or all of that transfer.", "HSE06": 292.82, "PBEsol": 292.41}]}, {"quantity": "shift from free CoCp(CO)2's C bonded to O and Co, in eV", "methods_and_checks": ["Plane-wave PAW DFT in VASP 6.6.1, as the difference of total energies with and without a core hole, corrected on a surface for the hole's periodic images. Each functional takes the same structure, which r²SCAN+rVV10 in our DFT code relaxed, mostly from a learned potential's proposal. Each element's binding energies are tied to one measured line, so the functionals' agreement on their size shows little, and it's their changes between members that test them. The runs have a frozen core, and on our test molecules r²SCAN's 2p shifts of Al, Si, P and S were on average 6 to 7% larger than all-electron PySCF's, by up to 0.6 eV, and some metals' were off by as large a share or more. A small shift whose initial- and final-state parts nearly cancel can be off by a larger one. A member with unlike atoms of an element gives the sort that its note names. Unless the quantity names an element, that atom can be of another element from one member to the next, as the one that binds comes first. Outside metals each face has its own zero, its vacuum level, so a change of binding energy between faces includes that of their potentials, and spectra wouldn't show it as it stands. Members can differ in their site and coverage, and their own records have the known errors."], "members": [{"member": "bare monoclinic ZrO₂(-111)", "note": "1s of C in CoCp(CO)2, bonded to O and Co, and to O of the surface; counted from free CoCp(CO)2's C bonded to O and Co; its sort is unchecked against measurements", "r²SCAN": -0.91, "HSE06": -1.0, "PBEsol": -0.89}, {"member": "hydroxylated monoclinic ZrO₂(-111), with 4.5 bridging OH per nm²", "note": "1s of C in CoCp(CO)2, bonded to O and Co; counted from free CoCp(CO)2's C bonded to O and Co; its own record has a doubt; its sort is unchecked against measurements. Its energy was slow to settle, probably as electrons drifted into a level that the hole pulls down, so every functional's value may include some or all of that transfer.", "HSE06": -0.41, "PBEsol": -0.46}]}, {"quantity": "shift from free CoCp(CO)2's C bonded to H, 2 C and Co, in eV", "methods_and_checks": ["Plane-wave PAW DFT in VASP 6.6.1, as the difference of total energies with and without a core hole, corrected on a surface for the hole's periodic images. Each functional takes the same structure, which r²SCAN+rVV10 in our DFT code relaxed, mostly from a learned potential's proposal. Each element's binding energies are tied to one measured line, so the functionals' agreement on their size shows little, and it's their changes between members that test them. The runs have a frozen core, and on our test molecules r²SCAN's 2p shifts of Al, Si, P and S were on average 6 to 7% larger than all-electron PySCF's, by up to 0.6 eV, and some metals' were off by as large a share or more. A small shift whose initial- and final-state parts nearly cancel can be off by a larger one. A member with unlike atoms of an element gives the sort that its note names. Unless the quantity names an element, that atom can be of another element from one member to the next, as the one that binds comes first. Outside metals each face has its own zero, its vacuum level, so a change of binding energy between faces includes that of their potentials, and spectra wouldn't show it as it stands. Members can differ in their site and coverage, and their own records have the known errors."], "members": [{"member": "bare monoclinic ZrO₂(-111)", "note": "1s of C in CoCp(CO)2, bonded to H, 2 C and Co; counted from free CoCp(CO)2's C bonded to H, 2 C and Co; its sort is unchecked against measurements", "r²SCAN": -1.32, "HSE06": -1.29, "PBEsol": -1.33}, {"member": "hydroxylated monoclinic ZrO₂(-111), with 4.5 bridging OH per nm²", "note": "1s of C in CoCp(CO)2, bonded to H, 2 C and Co; counted from free CoCp(CO)2's C bonded to H, 2 C and Co; its sort is unchecked against measurements", "r²SCAN": -0.49, "HSE06": -0.5, "PBEsol": -0.55}], "agreement": {"margin": 0.1, "all methods": {"on_each_member's_sign": {"agree": 2, "disagree": 0}, "on_each_pair's_order": {"agree": 1, "disagree": 0}}, "HSE06 against r²SCAN": {"on_each_member's_sign": {"agree": 2, "disagree": 0}, "on_each_pair's_order": {"agree": 1, "disagree": 0}, "mean_difference": 0.01, "mean_absolute_difference_as_percent_of_the_mean_size": 2.2, "mean_absolute_difference_in_changes_between_members_as_percent_of_their_mean_size": 4.8}, "PBEsol against r²SCAN": {"on_each_member's_sign": {"agree": 2, "disagree": 0}, "on_each_pair's_order": {"agree": 1, "disagree": 0}, "mean_difference": -0.035, "mean_absolute_difference_as_percent_of_the_mean_size": 3.9, "mean_absolute_difference_in_changes_between_members_as_percent_of_their_mean_size": 6.0}}}, {"quantity": "shift from the substrate's own line, of a surface atom that the species has changed, in eV", "methods_and_checks": ["Plane-wave PAW DFT in VASP 6.6.1, as the difference of total energies with and without a core hole, corrected on a surface for the hole's periodic images. Each functional takes the same structure, which r²SCAN+rVV10 in our DFT code relaxed, mostly from a learned potential's proposal. Each element's binding energies are tied to one measured line, so the functionals' agreement on their size shows little, and it's their changes between members that test them. The runs have a frozen core, and on our test molecules r²SCAN's 2p shifts of Al, Si, P and S were on average 6 to 7% larger than all-electron PySCF's, by up to 0.6 eV, and some metals' were off by as large a share or more. A small shift whose initial- and final-state parts nearly cancel can be off by a larger one. A member with unlike atoms of an element gives the sort that its note names. Unless the quantity names an element, that atom can be of another element from one member to the next, as the one that binds comes first. Outside metals each face has its own zero, its vacuum level, so a change of binding energy between faces includes that of their potentials, and spectra wouldn't show it as it stands. Members can differ in their site and coverage, and their own records have the known errors."], "members": [{"member": "bare monoclinic ZrO₂(-111)", "note": "3d5/2 of surface Zr bonded to 6 O, and to O of the species; its own record has a doubt; its sort is unchecked against measurements. Its energy was slow to settle, probably as electrons drifted into a level that the hole pulls down, so every functional's value may include some or all of that transfer.", "HSE06": 0.01}, {"member": "hydroxylated monoclinic ZrO₂(-111), with 4.5 bridging OH per nm²", "note": "3d5/2 of surface Zr bonded to 7 O, and to O of the species; its sort is unchecked against measurements", "r²SCAN": 0.48, "HSE06": 0.53, "PBEsol": 0.45}]}]}